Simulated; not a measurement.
{"formula": "Sr2In2O5", "space_group": "Ima2", "property": "point defect", "of": {"defect": "O vacancy", "site": ["O", "8c", 0.0161, 0.7442, 0.2403]}, "method": {"name": "HSE06 supercell at one k-point, with the atoms held where r²SCAN left them after a search in PBEsol, and corrected for its size", "program": "VASP 6.6.1, with our DFT code for the band gap and the permittivities, and pydefect 0.10.1 for the correction", "known_error": "Seven anion vacancies' levels were 0.5 eV from measured ones on average."}, "notes": ["Charges from +2 to 0 were calculated, in a supercell of 90 atoms whose images lie 12.2 Å apart. There, at one mean-value k-point, away from Γ, VASP relaxed nine defect structures with PBEsol, and then, with r²SCAN, the best at each charge that the defect held. A relaxation stops, often at its first step in the second functional, once it is predicted to gain under 4 meV more in the first or 8 meV in the second, and that gain is counted. One that runs out of steps may have up to 50 meV left. The size correction (after Kumagai and Oba) uses a static permittivity of 11.4 to 15.8 by axis. Of three sites it is on the one that is lowest at a charge of +2, by 0.36 and 1.47 eV in PBEsol. Its other charges were started only there, and on another site its levels may differ.", "The remaining notes are on the crystal's structure and ground state.", "The gap of an oxide of Zn, Cd, In or tetravalent Sn in r²SCAN is often half the real one."], "caution": "Some of these results are doubtful; see the notes after them.", "structure": {"cell": {"a": 15.862, "b": 6.066, "c": 5.837}, "sites": [["Sr", "8c", 0.107, 0.025, 0], ["In", "4a", 0, 0, 0.4866], ["In", "4b", 0.25, 0.5634, 0.028], ["O", "4b", 0.25, 0.6178, 0.3858], ["O", "8c", 0.0161, 0.7442, 0.2403], ["O", "8c", 0.1385, 0.0782, 0.4436]], "relaxed_in": "r²SCAN", "starting_structure": "a measured one from the Crystallography Open Database"}, "values": {"host_band_gap_eV": 2.3, "stable_charges": null, "transition_levels": [{"charges": "+2/0", "above_valence_band_eV": null, "below_conduction_band_eV": null}]}, "ground_state": {"method": "r²SCAN", "program": "our DFT code", "energy_above_hull_meV_per_atom": 46, "magnetic_order": "none"}, "notes_on_the_results": {"notes": ["VASP then ran HSE06 on two of the defect's structures and on the perfect cell, with the atoms held. Those are the states that were stable in r²SCAN or might become so, and the hybrid hasn't tested any other charge. The valence-band top is the perfect cell's highest level, moved by r²SCAN's step from its k-point to the true top, and the gap of 2.3 eV is HSE06's by our DFT code.", "As the Fermi level rises through the gap, the defect's charge seems to go from +2 to 0. (+2/0) isn't settled: at a charge of +1, the search for a trapped electron found only one that has at most a quarter of its orbital on any one atom, and whose depth this method can't give. Whatever that state's energy, the charges +2 and 0 cross 2.02 eV above the valence-band top and 0.29 eV below the conduction-band bottom. The charge of 0 may not be stable at all, since the state at a charge of +1 may lie lower. No negative state was found to be stable in the gap.", "Counting from the valence-band top, the study from r²SCAN's energies, in the same gap, has (+2/0) unsettled at 1.91 eV. Not all of that study's levels are settled.", "At a charge of +2, its 2 nearest In (at first 2.12 Å away) move about 0.1 Å outwards. At a charge of 0, its 2 nearest In (at first 2.12 Å away) move about 0.15 Å inwards.", "No run was made at a negative charge, since the search stops where PBEsol shows no level of the defect's own for more electrons, so such a state isn't ruled out.", "The study in r²SCAN has these doubts, which the hybrid hasn't tested. A separate search, for the crystal's neutral vacancies, which our DFT code relaxed from a learned potential's guesses, found this defect lower, with a formation energy at the valence-band top of 0.15 eV at a charge of 0, though perhaps on another site. So a stable charge or a level may be missing or wrong here."]}, "run_times": {"this_property": ["Our DFT code, r²SCAN single point (18 atoms, 32 k-points): 14 s on 4 vCPUs (Intel Xeon 6975P-C).", "Our DFT code, HSE06 single point (18 atoms, 64 k-points): 2.0 min on 16 vCPUs (AMD EPYC).", "Our DFT code, r²SCAN single point with band energies (18 atoms, 64 k-points, bands at 4 k-points): 25 s on 4 vCPUs (Intel Xeon).", "Our DFT code, r²SCAN DFPT Γ-point phonons, permittivity and Born charges with their ground state (18 atoms, 120 k-points, further k-points of its own for the field's response): 1.8 min on 16 vCPUs (AMD EPYC).", "pydefect, finite-size charge corrections, 12 runs: 2 to 5 s each on 4 vCPUs, summing to 30 s.", "Its runs, timed or not, include those on the perfect crystal, and the semilocal search for the defect's structures."]}}